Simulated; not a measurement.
{"formula": "Ag3InCl2F6", "space_group": "C2/m", "property": "band gap", "method": {"name": "HSE06, without phonons or spin–orbit coupling", "program": "dft", "known_error": "We have no test on such magnets, and in our tests on 44 magnetic insulators of 3d metals HSE06 missed the measured gap by 0.7 eV on average."}, "notes": ["Whether the gap is direct is judged in the zone of the magnetic cell, which is twice as large as the crystal's primitive cell and folds its bands.", "HSE06 with spin–orbit coupling isn't set up here for magnets.", "Spin–orbit coupling, which is left out, may change this gap.", "The remaining notes are on the crystal's structure and ground state.", "Without a U, r²SCAN can turn an insulating oxide or halide with moments into a metal.", "r²SCAN can give a metal moments that are too large, or that the real one lacks, and can choose the wrong order."], "structure": {"cell": {"a": 12.321, "b": 6.685, "c": 4.909, "beta": 94.22}, "sites": [["Ag", "2a", 0, 0, 0], ["Ag", "4f", 0.25, 0.25, 0.5], ["In", "2d", 0, 0.5, 0.5], ["Cl", "4i", 0.1781, 0, 0.7986], ["F", "4i", 0.3493, 0, 0.2832], ["F", "8j", 0.0712, 0.2715, 0.2776]], "relaxed_in": "r²SCAN", "starting_structure": "a calculated one from the Alexandria database"}, "values": {"band_gap_eV": 0.63, "gap_type": "indirect", "least_direct_gap_eV": 0.67, "band_gap_with_spin_orbit_eV": null, "sizes_of_the_largest_moments_within_atomic_spheres_μB": {"Ag": 0.44, "Cl": 0.24}}, "ground_state": {"method": "r²SCAN", "program": "dft", "energy_above_hull_meV_per_atom": 52, "band_gap_eV": 0.0, "magnetic_order": "antiferromagnetic"}, "notes_on_the_results": {"notes": ["The structure was relaxed as a metal's, since r²SCAN leaves it no gap."]}, "run_times": {"this_property": ["HSE06 single point with band energies, 3 runs (24 atoms, 40 k-points, spin-polarised): from 1.7 min to 3.4 min (both of those: bands at 7 k-points) on 32 vCPUs, summing to 7.9 min.", "PBEsol+U single point, 2 runs (24 atoms, 8 k-points, spin-polarised): 15 to 18 s each on 4 vCPUs (Intel Xeon).", "PBEsol+U search for the lowest filling of the orbitals (24 atoms, 8 k-points, spin-polarised, light settings): 43 s on 4 vCPUs (Intel Xeon).", "Together these used 4.3 vCPU-hours."]}}